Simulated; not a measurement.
{"formula": "Ba5SrPt3", "space_group": "P2/m", "property": "relaxed structure and formation energy", "method": {"name": "r²SCAN", "program": "our DFT code", "known_error": "On alloys and other crystals with few anions or none in our tests, it missed measured formation enthalpies by 0.05 eV per atom and volumes by 1.5% on average. Its competing phases and elements may have used any of our builds. Put on one zero, their energies agreed within 0.13 meV per atom in nine of ten, but about one magnetic run in fifty ended in another state."}, "notes": ["A learned potential took the relaxation's first steps, and DFT finished it. No distortion of lower symmetry was looked for, except any that an order of spins or orbitals brings, so the crystal may be unstable against one.", "The values with spin–orbit coupling rest on a further run, with no atom moved. All the others leave it out. In our tests on six compounds, our DFT code and VASP differed by 0.01 eV per atom on average in the coupling's effect on the formation energy.", "The hull is built from a list of measured and predicted phases of these elements, in the same method. Most of those were relaxed by a learned potential and then loosely by DFT, which in a few left the potential's cell as it was.", "In our tests the cohesive energies of 22 transition metals missed by 0.4 eV per atom on average, and a compound carries its elements' errors in proportion.", "The states at the Fermi level are averaged over about 0.1 eV.", "A label such as Ba1 counts that element's sites, in the structure's order.", "The formation energy is relative to bcc Ba, fcc Sr (ferromagnetic in r²SCAN, unlike the real metal; the moments lower that metal by about 8 meV per Sr atom) and fcc Pt.", "Our list of phases has no other structure of this formula, so none was compared."], "values": {"formation_energy_eV_per_atom": -0.717, "energy_above_hull_meV_per_atom": 4, "cohesive_energy_eV_per_atom": 3.94, "band_gap_eV": 0.0, "states_at_fermi_level_per_eV_per_atom": 0.33, "unenhanced_sommerfeld_coefficient_mJ_per_K2_per_mol_of_atoms": 0.78, "density_g_per_cm3": 5.88, "volume_Å3_per_atom": 42.63, "magnetic_order": "none", "formation_energy_with_spin_orbit_eV_per_atom": -0.666, "band_gap_with_spin_orbit_eV": 0.0, "states_at_fermi_level_with_spin_orbit_per_eV_per_atom": 0.33, "dimensions_of_bonding": 3, "is_polar": false, "nearest_neighbours_Å": {"Sr–Pt": 3.07, "Ba–Pt": 3.12}, "neighbours": {"Ba1, Ba2, Ba3, Ba4 and Ba5": "3 Pt at 3.12 to 3.19 Å", "Sr": "3 Pt (2 at 3.07 and 1 at 3.08 Å) [distorted trigonal plane]", "Pt1 and Pt2": "6 Ba at 3.14 to 3.19 Å [octahedron, angles 85 to 95°]", "Pt3": "2 Sr at 3.07 Å and 4 Ba (2 at 3.14, 1 at 3.15 and 1 at 3.16 Å)", "Pt4": "1 Sr at 3.08 Å and 5 Ba (2 at 3.12, 2 at 3.15 and 1 at 3.18 Å)"}, "lowest_mixture_of_other_formulas": [{"formula": "Ba2Pt", "space_group": "R-3m", "share_of_atoms": 0.833, "formation_energy_eV_per_atom": -0.723, "structure_is_from": "Alexandria"}, {"formula": "Sr2Pt", "space_group": "Fm-3m", "share_of_atoms": 0.167, "formation_energy_eV_per_atom": -0.714, "structure_is_from": "Alexandria"}], "energy_above_that_mixture_meV_per_atom": 4}, "structure": {"cell": {"a": 7.438, "b": 4.613, "c": 22.361, "beta": 90.52}, "sites": [["Ba", "2m", 0.2847, 0, 0.8943], ["Ba", "2m", 0.3007, 0, 0.2345], ["Ba", "2m", 0.3047, 0, 0.5697], ["Ba", "2n", 0.1928, 0.5, 0.4005], ["Ba", "2n", 0.2131, 0.5, 0.0644], ["Sr", "2n", 0.2016, 0.5, 0.7327], ["Pt", "1a", 0, 0, 0], ["Pt", "1h", 0.5, 0.5, 0.5], ["Pt", "2m", 0.006, 0, 0.6687], ["Pt", "2n", 0.4929, 0.5, 0.8314]], "relaxed_in": "r²SCAN", "before_relaxation": {"source": "a calculated one from the Alexandria database", "space_group": "P2/m", "cell": {"a": 7.486, "b": 4.664, "c": 22.473, "beta": 90.82}, "sites": [["Ba", "2m", 0.2801, 0, 0.8936], ["Ba", "2m", 0.3032, 0, 0.2356], ["Ba", "2m", 0.313, 0, 0.5721], ["Ba", "2n", 0.1846, 0.5, 0.4031], ["Ba", "2n", 0.217, 0.5, 0.064], ["Sr", "2n", 0.1988, 0.5, 0.7331], ["Pt", "1a", 0, 0, 0], ["Pt", "1h", 0.5, 0.5, 0.5], ["Pt", "2m", 0.0084, 0, 0.6691], ["Pt", "2n", 0.4904, 0.5, 0.8307]]}}, "notes_on_the_results": {"notes": ["No lower state came from starting with parallel spins."]}, "run_times": {"relaxation_and_ground_state": ["The learned potential PET-MAD, first guess at the structure, which DFT may not use (18 atoms): 10 s on 4 vCPUs (Intel Xeon).", "Our DFT code, r²SCAN single point (18 atoms, 15 k-points, spin-polarised): 53 s on 4 vCPUs (AMD EPYC).", "Our DFT code, r²SCAN single point, 3 runs (18 atoms, 48 k-points, light settings): from 10 s to 18 s (spin-polarised) on 16 vCPUs (AMD EPYC), summing to 44 s.", "Our DFT code, r²SCAN relaxation, 2 runs (18 atoms): 29 s (48 k-points, 5 steps) and 37 s (140 k-points, 2 steps) on 16 vCPUs (AMD EPYC).", "Our DFT code, r²SCAN single point with band energies (18 atoms, 60 k-points, bands at 99 k-points): 41 s on 16 vCPUs (AMD EPYC).", "Our DFT code, r²SCAN single point with density of states (18 atoms, 30 k-points, 240-point k-mesh for the density of states): 24 s on 16 vCPUs (AMD EPYC).", "Our DFT code, r²SCAN+SOC single point with density of states (18 atoms, 30 k-points, 240-point k-mesh for the density of states): 81 s on 16 vCPUs (AMD EPYC).", "Together these used 72 vCPU-minutes."]}}